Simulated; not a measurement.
{"formula": "USeBr", "space_group": "P-1", "property": "band gap", "method": {"name": "HSE06, without phonons or spin–orbit coupling", "program": "dft", "known_error": "We have no test on such magnets, and in our tests on four magnetic dioxides of actinides HSE06 missed the measured gap by 0.3 eV on average."}, "notes": ["Whether the gap is direct is left open, since the calculated cell is nearly 2 copies of a smaller one, whose bands it folds together.", "Spin–orbit coupling, which is left out, splits a partly filled f shell, and may change this gap markedly.", "The remaining notes are on the crystal's structure and ground state.", "A partly filled 5f shell has several states in r²SCAN, and a calculation can end in one that is up to 0.1 eV per atom above the lowest, with another gap and another ranking of the magnetic orders. An order of the 5f electrons can distort a crystal far more here than it really does: in our tests it strained a cubic one by 3.5%.", "The ground state's moments on uranium are the spins alone, without the orbital moments that spin–orbit coupling brings. The real moments on uranium, and their order, may be quite different, or they may vanish.", "r²SCAN puts the filled 5f levels of uranium too high and the empty ones too low, so the real gap may be much wider than r²SCAN's.", "r²SCAN+rVV10 can choose the wrong magnetic order, or give one to a crystal that really has none."], "caution": "The crystal's structure or ground state is in some doubt; see the notes after the results.", "values": {"band_gap_eV": 1.73, "gap_type": null, "least_direct_gap_eV": null, "band_gap_with_spin_orbit_eV": null}, "structure": {"cell": {"a": 5.684, "b": 7.512, "c": 8.968, "alpha": 90.06, "beta": 90.03, "gamma": 108.15}, "sites": [["U", "2i", 0.1705, 0.3075, 0.1247], ["U", "2i", 0.1729, 0.3099, 0.6264], ["Se", "2i", 0.2766, 0.573, 0.3748], ["Se", "2i", 0.2785, 0.5755, 0.8767], ["Br", "2i", 0.2616, 0.0621, 0.3759], ["Br", "2i", 0.2636, 0.0609, 0.8747]], "relaxed_in": "r²SCAN+rVV10", "starting_structure": "a calculated one from the Alexandria database"}, "ground_state": {"method": "r²SCAN+rVV10", "program": "dft", "energy_above_hull_meV_per_atom": 50, "band_gap_eV": 0.68, "band_gap_with_spin_orbit_eV": 0.51, "magnetic_order": "ferromagnetic", "kind_of_order_is_decided_in_this_method": false}, "notes_on_the_results": {"notes": ["HSE06 with spin–orbit coupling isn't set up here for magnets. The change that the coupling makes in r²SCAN+rVV10 would leave a gap of 1.56 eV, but what it does to this partly filled shell there needn't hold in HSE06.", "The remaining notes are on the crystal's structure and ground state.", "The crystal's structure is within 0.1 Å of space group P2_1/m.", "The crystal's relaxation began in space group Pmmn with 6 atoms in the primitive cell, and didn't keep that symmetry.", "The magnetic order is undecided, since an order that lay near or below parallel spins in rougher runs has no final run on this structure."]}, "run_times": {"this_property": ["HSE06 single point with band energies, 2 runs (12 atoms, 24 k-points, bands at 7 k-points, spin-polarised): 8.7 to 64 min each on 16 vCPUs.", "PBEsol+U single point, with its SCF unconverged (12 atoms, 8 k-points, spin-polarised): 10 min on 4 vCPUs (Intel Xeon).", "PBEsol+U single point, 2 runs (12 atoms, 8 k-points, spin-polarised): 37 s to 9.3 min each on 4 vCPUs (Intel Xeon).", "PBEsol+U search for the lowest filling of the orbitals (12 atoms, 8 k-points, spin-polarised, light settings): 8.3 min on 4 vCPUs (Intel Xeon).", "Together these used 21 vCPU-hours."]}}